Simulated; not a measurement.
{"formula": "Cs5AuPoO2", "space_group": "P4/mmm", "property": "relaxed structure and formation energy", "method": {"name": "r²SCAN+rVV10", "program": "our DFT code", "known_error": "On compounds with a large volume per atom in our tests, it missed measured formation enthalpies by 0.06 eV per atom and volumes by 1.7% on average."}, "notes": ["A learned potential took the relaxation's first steps, and DFT finished it. No distortion of lower symmetry was looked for, except any that an order of spins or orbitals brings, so the crystal may be unstable against one.", "The values with spin–orbit coupling rest on a further run, with no atom moved. All the others leave it out. In our tests on six compounds, our DFT code and VASP differed by 0.01 eV per atom on average in the coupling's effect on the formation energy.", "The hull is built from a list of measured and predicted phases of these elements, in the same method. Most of those were relaxed by a learned potential and then loosely by DFT, which in a few left the potential's cell as it was.", "In our tests the cohesive energies of 22 transition metals missed by 0.4 eV per atom on average, and a compound carries its elements' errors in proportion.", "Without spin–orbit coupling, which lowers free atoms of Tl, Pb, Bi and Po, the cohesive energy is too high.", "The density takes Po's mass number as 209.", "A label such as Cs1 counts that element's sites, in the structure's order.", "The formation energy is relative to bcc Cs, fcc Au, simple cubic Po and O₂ molecules.", "Our list of phases has no other structure of this formula, so none was compared.", "Nearly all the compounds of Po from which the hull is built are copies of like elements' compounds, so a missing competing phase is likelier than usual.", "Polonium has no stable isotope, so this crystal is radioactive.", "In our tests on compounds of Rh, Ir, Pd, Pt or Au with oxygen or a halogen, the gap in r²SCAN+rVV10 was typically 30 to 50% narrower than HSE06's, which may itself be too wide."], "values": {"formation_energy_eV_per_atom": -1.175, "energy_above_hull_meV_per_atom": 0, "cohesive_energy_eV_per_atom": 2.94, "band_gap_eV": 1.12, "gap_is_direct": false, "least_direct_gap_eV": 1.16, "density_g_per_cm3": 5.3, "volume_Å3_per_atom": 38.41, "magnetic_order": "none", "formation_energy_with_spin_orbit_eV_per_atom": -1.155, "band_gap_with_spin_orbit_eV": 1.04, "least_direct_gap_with_spin_orbit_eV": 1.08, "dimensions_of_bonding": 3, "is_polar": false, "nearest_neighbours_Å": {"Au–O": 2.0, "Cs–O": 2.87, "Cs–Po": 4.0}, "neighbours": {"Cs1": "2 O at 2.87 Å (180° apart), 8 Cs at 4.00 Å and 4 Po at 4.21 Å", "Cs2": "2 O at 2.98 Å (172° apart), 2 Au at 3.71 Å, 2 Cs at 4.00 Å and 2 Po at 4.00 Å", "Au": "2 O at 2.00 Å (180° apart)", "Po": "12 Cs (8 at 4.00 and 4 at 4.21 Å) [cuboctahedron]", "O": "1 Au at 2.00 Å and 5 Cs (1 at 2.87 and 4 at 2.98 Å) [OAuCs₅ octahedron, angles 86 to 94°]"}, "lowest_mixture_of_other_formulas": [{"formula": "Cs3AuO2", "space_group": "P2_1/c", "share_of_atoms": 0.667, "formation_energy_eV_per_atom": -1.183, "structure_is_from": "the Materials Project"}, {"formula": "Cs2Po", "space_group": "P6_3/mmc", "share_of_atoms": 0.333, "formation_energy_eV_per_atom": -1.135, "structure_is_by_analogy": true}], "energy_above_that_mixture_meV_per_atom": -8}, "structure": {"cell": {"a": 5.954, "c": 9.752}, "sites": [["Cs", "1a", 0, 0, 0], ["Cs", "4i", 0, 0.5, 0.2734], ["Au", "1b", 0, 0, 0.5], ["Po", "1c", 0.5, 0.5, 0], ["O", "2g", 0, 0, 0.2947]], "relaxed_in": "r²SCAN+rVV10", "before_relaxation": {"source": "a guess, made by putting other elements into another crystal's structure, with its cell estimated from like compounds, by learned potentials and a fit to DFT's volumes", "space_group": "P4/mmm", "cell": {"a": 5.993, "c": 9.789}, "sites": [["Cs", "1a", 0, 0, 0], ["Cs", "4i", 0, 0.5, 0.2756], ["Au", "1b", 0, 0, 0.5], ["Po", "1c", 0.5, 0.5, 0], ["O", "2g", 0, 0, 0.2931]]}}, "notes_on_the_results": {"notes": ["The relaxed crystal is itself among the listed phases, one built by analogy with a form of Cs₅AuO₂Te.", "No moments survive from a start with parallel spins.", "The band gap is indirect, from Z to Γ. The least direct gap lies at Γ.", "Spin–orbit coupling changes the gap by at most a third, and on average narrows the direct gaps by under a third of the least one, so the bands are taken not to be inverted by it."]}, "run_times": {"relaxation_and_ground_state": ["The learned potential PET-MAD, first guess at the structure, which DFT may not use (9 atoms): 11 s on 4 vCPUs (Intel Xeon).", "Our DFT code, r²SCAN+rVV10 single point, 2 runs (9 atoms): 21 s (16 k-points) and 44 s (36 k-points, spin-polarised) on 4 vCPUs (Intel Xeon).", "Our DFT code, r²SCAN+rVV10 relaxation (9 atoms, 36 k-points, 7 steps): 2.0 min on 4 vCPUs (Intel Xeon).", "Our DFT code, r²SCAN+rVV10 relaxation (9 atoms, 128 k-points, 2 steps): 26 s on 16 vCPUs (Intel Xeon).", "Our DFT code, r²SCAN+rVV10 single point with band energies, 2 runs (9 atoms, 36 k-points): 38 s (bands at 12 k-points) and 67 s (bands at 42 k-points) on 4 vCPUs (Intel Xeon).", "Our DFT code, r²SCAN+rVV10+SOC single point with band energies, 2 runs (9 atoms, 16 k-points): 49 s (bands at 10 k-points) and 3.8 min (with a search for the band edges over many further k-points) on 16 vCPUs (Intel Xeon).", "Together these used 1.7 vCPU-hours."]}}